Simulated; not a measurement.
{"formula": "Fr4O5At", "space_group": "I4", "property": "electric field gradients and quadrupole couplings", "method": {"name": "r²SCAN+rVV10", "program": "dft", "known_error": "In our tests on 74 crystals, none a known magnet or with a U, 83 quadrupole couplings lay typically 10% from the measured ones, but small ones can be far off, and in four salts with nearly degenerate d orbitals Fe's Mössbauer splittings were mostly 1.6 to 3 times too large."}, "notes": ["The gradients are for atoms at rest. Vzz is the tensor's principal value of largest size. A coupling is the size of eQVzz/h, for the isotope's tabulated quadrupole moment Q (Stone, IAEA, INDC(NDS)-0833, 2021). A site's number counts its element's sites in the structure's order.", "Spin–orbit coupling is left out, which can move the gradients at and beside At. In our tests it moved some heavy elements' by next to nothing, and Bi's in Bi₂Se₃ by over half.", "We haven't compared a gradient at Fr and At with measurement, so the known error doesn't cover it.", "The gradients are those of the magnetic state, whose order, uneven filling of the orbitals or slight distortion can give a site a gradient or an asymmetry that the structure's symmetry forbids. Where it makes a site's atoms differ, the largest is given. An NQR line leaves out the hyperfine field of that order, which would split it.", "The remaining notes are on the crystal's structure and ground state.", "Nearly all the compounds of At and Fr from which the hull is built are copies of like elements' compounds, so a missing competing phase is likelier than usual.", "Spin–orbit coupling, left out unless a result names it, is strong in At. In our r²SCAN tests it raised four astatides' formation energies by 0.2 eV per At atom, lowered KAtF₄'s by as much, and narrowed the astatides' gaps by up to 0.9 eV.", "r²SCAN+rVV10 can choose the wrong magnetic order, or give one to a crystal that really has none."], "caution": "Some of these results are doubtful; see the notes after them.", "structure": {"cell": {"a": 9.146, "c": 6.085}, "sites": [["Fr", "8c", 0.0948, 0.3023, 0], ["O", "2a", 0, 0, 0.1563], ["O", "8c", 0.0773, 0.2119, 0.5081], ["At", "2a", 0, 0, 0.4763]], "relaxed_in": "r²SCAN+rVV10", "starting_structure": "a guess, made by putting other elements into another crystal's structure, with its cell estimated from like compounds, by learned potentials and a fit to DFT's volumes"}, "values": {"sites": {"Fr": {"Vzz_1e21_V_per_m2": 25.5, "asymmetry": 0.89}, "O1": {"Vzz_1e21_V_per_m2": 15.3, "asymmetry": 0.0, "Vzz_axis": "along c (towards a neighbouring At)", "isotope": "17O", "quadrupole_coupling_size_MHz": 9.47, "highest_NQR_line_MHz": 2.84}, "O2": {"Vzz_1e21_V_per_m2": 12.1, "asymmetry": 0.35, "Vzz_axis": "at right angles to c (towards a neighbouring At)", "isotope": "17O", "quadrupole_coupling_size_MHz": 7.5, "highest_NQR_line_MHz": 2.2}, "At": {"Vzz_1e21_V_per_m2": -31.2, "asymmetry": 0.0}}}, "ground_state": {"method": "r²SCAN+rVV10", "program": "dft", "energy_above_hull_meV_per_atom": 6, "magnetic_order": "antiferromagnetic"}, "notes_on_the_results": {"notes": ["By Löwdin's projections, O1's p orbital along the axis of Vzz holds 1.41 electrons, and the two across it 1.86 each on average; O2's p orbital along the axis of Vzz holds 1.47 electrons, and the two across it 1.85 each on average. These counts move charge from anions to cations, so they compare only between sites with like neighbours, and to about 0.03 electron. In our tests such counts followed large changes of a gradient, but not always those of about 10%.", "Where the asymmetry is near 1, Vzz's sign and axis say little.", "The remaining notes are on the crystal's structure and ground state.", "The ground state's band edges weren't searched for again with spin–orbit coupling, so its gap with that may be too wide.", "Where a spin is spread over several atoms, as here, the gap in r²SCAN+rVV10 was typically about half of HSE06's in our tests."]}, "run_times": {"this_property": ["r²SCAN+rVV10 single point with electric field gradients (40 atoms, 48 k-points, spin-polarised): 10 min on 16 vCPUs (Intel Xeon).", "r²SCAN+rVV10 single point (40 atoms, 48 k-points, spin-polarised): 11 min on 16 vCPUs (Intel Xeon).", "Together these used 5.6 vCPU-hours."]}}